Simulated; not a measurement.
{"formula": "BiPtSe", "space_group": "P2_13", "property": "relaxed structure and formation energy", "method": {"name": "r²SCAN", "program": "dft", "known_error": "On compounds other than oxides and halides in our tests, it missed measured formation enthalpies by 0.06 eV per atom and volumes by 1.6% on average. Its competing phases and elements may have used any of our builds. Put on one zero, their energies agreed within 0.13 meV per atom in nine of ten, but about one magnetic run in fifty ended in another state."}, "notes": ["A learned potential took the relaxation's first steps, and DFT finished it. No distortion of lower symmetry was looked for, except any that an order of spins or orbitals brings, so the crystal may be unstable against one.", "The hull is built from a list of measured and predicted phases of these elements, in the same method. Most of those were relaxed by a learned potential and then loosely by DFT, which in a few left the potential's cell as it was.", "In our tests the cohesive energies of 22 transition metals missed by 0.4 eV per atom on average, and a compound carries its elements' errors in proportion.", "Without spin–orbit coupling, which lowers free atoms of Tl, Pb, Bi and Po, the cohesive energy is too high.", "The states at the Fermi level are averaged over about 0.1 eV.", "The formation energy is relative to rhombohedral Bi, fcc Pt and trigonal Se.", "Our list of phases has no other structure of this formula, so none was compared."], "structure": {"cell": {"a": 6.505}, "sites": [["Bi", "4a", 0.3716, 0.3716, 0.3716], ["Pt", "4a", 0.0104, 0.0104, 0.0104], ["Se", "4a", 0.6201, 0.6201, 0.6201]], "relaxed_in": "r²SCAN", "before_relaxation": {"source": "a calculated one from the Materials Project", "space_group": "P2_13", "cell": {"a": 6.505}, "sites": [["Bi", "4a", 0.3721, 0.3721, 0.3721], ["Pt", "4a", 0.0101, 0.0101, 0.0101], ["Se", "4a", 0.6208, 0.6208, 0.6208]]}}, "values": {"formation_energy_eV_per_atom": -0.389, "energy_above_hull_meV_per_atom": 0, "cohesive_energy_eV_per_atom": 3.89, "band_gap_eV": 0.0, "states_at_fermi_level_per_eV_per_atom": 0.47, "unenhanced_sommerfeld_coefficient_mJ_per_K2_per_mol_of_atoms": 1.12, "density_g_per_cm3": 11.66, "volume_Å3_per_atom": 22.93, "magnetic_order": "none", "formation_energy_with_spin_orbit_eV_per_atom": -0.318, "band_gap_with_spin_orbit_eV": 0.0, "states_at_fermi_level_with_spin_orbit_per_eV_per_atom": 0.49, "dimensions_of_bonding": 3, "is_polar": false, "nearest_neighbours_Å": {"Pt–Se": 2.65, "Bi–Pt": 2.75}, "neighbours": {"Bi": "3 Pt at 2.75 Å and 1 Se at 2.80 Å [6 more Se at 3.59 to 3.69 Å]", "Pt": "3 Se at 2.65 Å and 3 Bi at 2.75 Å", "Se": "3 Pt at 2.65 Å and 1 Bi at 2.80 Å"}, "shortest_distances_of_other_pairs_Å": {"Bi–Bi": 3.98}, "lowest_mixture_of_other_formulas": [{"formula": "PtBi2", "space_group": "Pbca", "share_of_atoms": 0.5, "formation_energy_eV_per_atom": -0.276, "structure_is_from": "the Materials Project"}, {"formula": "PtSe2", "space_group": "P-3m1", "share_of_atoms": 0.5, "formation_energy_eV_per_atom": -0.458, "structure_is_from": "the Materials Project"}], "energy_above_that_mixture_meV_per_atom": -22}, "measured": ["Measured on PtBiSe (pyrite type): band gap 0 eV (a metal, no gap)."], "notes_on_the_results": {"notes": ["The values with spin–orbit coupling rest on a further run, with no atom moved. All the others leave it out. In our tests on four compounds of Pb, formation energies lay 0.12 eV per atom below measured enthalpies on average without the coupling, and 0.03 below with it. The coupling's change in the states at the Fermi level is only rough, above all near a band's edge, since its tetrahedra aren't corrected for the bands' curvature.", "Through its 3 Se, Pt shares corners with 6 Pt (Pt–Se–Pt 117°). That count leaves out Bi.", "The relaxed crystal is itself among the listed phases, one from the Materials Project, and the Materials Project or the COD lists a sample in its space group.", "No lower state came from starting with parallel spins."]}, "run_times": {"relaxation_and_ground_state": ["r²SCAN single point, 5 runs (12 atoms): from 8 s (128 k-points, light settings) to 18 s (432 k-points) on 4 vCPUs (AMD EPYC), summing to 66 s.", "r²SCAN relaxation (12 atoms, 128 k-points, 5 steps): 23 s on 4 vCPUs (AMD EPYC).", "r²SCAN single point with band energies (12 atoms, 250 k-points, bands at 58 k-points): 15 s on 16 vCPUs (AMD EPYC).", "r²SCAN single point with density of states (12 atoms, 5×5×5 k-mesh, 10×10×10 k-mesh for the density of states): 10 s on 16 vCPUs (AMD EPYC).", "r²SCAN+SOC single point with density of states (12 atoms, 5×5×5 k-mesh, 10×10×10 k-mesh for the density of states): 31 s on 16 vCPUs (AMD EPYC).", "Together these used 21 vCPU-minutes."]}}